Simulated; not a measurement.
{"formula": "La2BiCuS5", "space_group": "Pnma", "property": "Seebeck coefficient against doping and temperature", "of": {"carriers": "holes"}, "method": {"name": "Boltzmann equation at a constant relaxation time, on r²SCAN's bands with spin–orbit coupling", "program": "The DFT code and BoltzTraP2 26.3.1", "known_error": "In our only tests with gaps over 1 eV in r²SCAN, on three oxides and TiCoSb, whose gaps reach 2.2 eV, it fell short of all 14 measured coefficients, typically by a third. Our checks add no k-points between the lines that a note describes, so a value can occasionally be off by several times what they show, above all where many bands cross near an edge, as in a supercell."}, "notes": ["Each mass is that of one parabolic band with as many holes and the same conductivity or Seebeck coefficient. Those are of the holes alone, and count the undoped crystal's own among them.", "The values without an axis are for grains of all orientations side by side.", "While one sign of carrier conducts, the coefficient depends on how the relaxation time changes with energy, and not on its length. The second set of values has scattering in proportion to the density of states, which in doped crystals missed measurements by more, nearly always falling short, and sometimes had the wrong sign.", "The highest power factor is sought among the dopings of 10¹⁷ to 10²¹ per cm³ that give the coefficient the carriers' own sign, and leave the Fermi level within 0.5 eV of the gap.", "Doping only moves the Fermi level in the static crystal's bands, which is crude at 10²¹ per cm³. Phonon drag and polarons are left out, and whether the crystal can be so doped or so heated isn't calculated.", "The remaining notes are on the crystal's structure and ground state.", "r²SCAN puts Cu's and Ag's filled d levels too high, so such a compound's gap is typically 0.6 to 1.1 eV too narrow, and can close."], "caution": "Some of these results are doubtful; see the notes after them.", "values": {"net_doping_per_cm3": [1e+18, 1e+19, 1e+20, 1e+21], "seebeck_coefficient_microvolt_per_K": {"300 K": [556, 362, 200, 107], "600 K": [711, 513, 321, 149], "900 K": [443, 555, 363, 170]}, "seebeck_coefficient_with_scattering_by_density_of_states_microvolt_per_K": {"300 K": [455, 259, 82, 58], "600 K": [601, 403, 215, 97], "900 K": [331, 477, 289, 129]}, "seebeck_coefficient_by_axis_microvolt_per_K": {"a": {"300 K": [557, 364, 208, 118], "600 K": [713, 516, 323, 141], "900 K": [570, 547, 352, 152]}, "b": {"300 K": [584, 390, 223, 117], "600 K": [738, 541, 348, 173], "900 K": [332, 580, 390, 196]}, "c": {"300 K": [523, 328, null, null], "600 K": [null, null, null, null], "900 K": [null, null, null, null]}}, "conductivity_over_relaxation_time_1e18_per_ohm_m_s": {"300 K": [0.013, 0.13, 1.0, 6.1], "600 K": [0.0075, 0.075, 0.72, 6.0], "900 K": [0.0085, 0.062, 0.61, 5.6]}, "conductivity_over_relaxation_time_by_axis_1e18_per_ohm_m_s": {"a": {"300 K": [0.016, 0.16, 1.2, 8.4], "600 K": [0.0095, 0.095, 0.92, 7.9], "900 K": [0.0097, 0.078, 0.76, 6.8]}, "b": {"300 K": [0.012, 0.12, 1.1, 7.2], "600 K": [0.0088, 0.088, 0.86, 8.0], "900 K": [0.013, 0.083, 0.83, 8.1]}, "c": {"300 K": [0.011, 0.11, null, null], "600 K": [null, null, null, null], "900 K": [null, null, null, null]}}, "undoped_seebeck_coefficient_microvolt_per_K": {"600 K": -342, "900 K": -277}, "undoped_seebeck_coefficient_with_scattering_by_density_of_states_microvolt_per_K": {"600 K": -296, "900 K": -354}, "undoped_seebeck_coefficient_by_axis_microvolt_per_K": {"a": {"600 K": null, "900 K": null}, "b": {"600 K": -581, "900 K": -427}, "c": {"600 K": null, "900 K": null}}, "undoped_conductivity_over_relaxation_time_1e18_per_ohm_m_s": {"600 K": 0.00011, "900 K": 0.0072}, "undoped_conductivity_over_relaxation_time_by_axis_1e18_per_ohm_m_s": {"a": {"600 K": 0.0001, "900 K": 0.006}, "b": {"600 K": 0.00018, "900 K": 0.013}, "c": {"600 K": null, "900 K": null}}, "undoped_carriers_of_each_sign_per_cm3": {"600 K": 5000000000000000.0, "900 K": 3.6e+17}, "fermi_level_below_the_valence_band_top_eV": {"300 K": [-0.1, -0.04, 0.03, 0.12], "600 K": [-0.29, -0.17, -0.05, 0.1], "900 K": [-0.49, -0.32, -0.14, 0.07]}, "conductivity_mass_in_electron_masses": {"300 K": [2.1, 2.2, 2.7, 4.6], "600 K": [3.8, 3.8, 3.9, 4.7], "900 K": [4.5, 4.5, 4.6, 5.1]}, "seebeck_mass_in_electron_masses": {"300 K": [1.6, 1.7, 2.1, 3.9], "600 K": [2.7, 2.7, 2.8, 3.0], "900 K": [2.6, 2.6, 2.6, 2.5]}, "highest_power_factor_over_relaxation_time_1e10_W_per_m_K2_s": {"300 K": 7.1, "600 K": 13, "900 K": 16}, "doping_at_that_power_factor_per_cm3": {"300 K": 9e+20, "600 K": 8e+20, "900 K": 9e+20}, "seebeck_coefficient_at_that_power_factor_microvolt_per_K": {"300 K": 113, "600 K": 163, "900 K": 183}, "gap_of_these_bands_eV": 1.13}, "structure": {"cell": {"a": 12.06, "b": 3.998, "c": 17.075}, "sites": [["La", "4c", 0.0352, 0.25, 0.1733], ["La", "4c", 0.3741, 0.25, 0.0971], ["Bi", "4c", 0.2996, 0.25, 0.8629], ["Cu", "4c", 0.4099, 0.25, 0.4972], ["S", "4c", 0.0102, 0.25, 0.7017], ["S", "4c", 0.0854, 0.25, 0.9262], ["S", "4c", 0.106, 0.25, 0.4687], ["S", "4c", 0.2624, 0.25, 0.2655], ["S", "4c", 0.3087, 0.25, 0.6095]], "relaxed_in": "r²SCAN", "starting_structure": "a calculated one from the Materials Project"}, "ground_state": {"method": "r²SCAN", "program": "dft", "energy_above_hull_meV_per_atom": 0, "magnetic_order": "none"}, "notes_on_the_results": {"notes": ["The undoped crystal's own electrons and holes change the coefficient by 10 μV/K or more up to 10¹⁸ per cm³ at 900 K, and the second set's often at heavier doping and lower temperature too. Those values hang on the gap, and on giving electrons and holes the same relaxation time. r²SCAN usually makes a gap too narrow. HSE06 gives these bands a gap of 1.56 eV.", "The bands have a gap of 1.13 eV, against a gap of 1.25 eV without spin–orbit coupling. r²SCAN puts empty f bands too low and filled ones too high, so these results would be unreliable if the narrow f bands of La lay near a band edge, which this calculation doesn't tell.", "The sums count the calculated bands' states within 1.2 eV of the band edges, with BoltzTraP2's limit on the Fermi function's argument (fd._FD_XMAX) set to 60. For the second set, our script finds the mean squared velocity at each energy in bins of 0.005 meV, on up to eight randomly shifted k-meshes.", "BoltzTraP2 interpolated the bands from 306 k-points that symmetry leaves distinct, and misses further points near the edges by about 1 meV. The crystal's lattice planes lie up to 17.1 Å apart, so each k-point near a band edge was put on a line of 16 across the zone, at right angles to those planes. As a check, the sums were repeated with lines of half as many, and with a Fourier series that is smoother from one line to the next, each time with other random shifts. That changes the given tables of Seebeck coefficients and conductivities by 5% or less, with a coefficient's size taken as at least 86 μV/K and at most 500. Any that it changes by over 5%, or doesn't give, is null, as is an axis's coefficient wherever its conductivity is. So is any mass or power factor that rests on one, or itself changes by over 10%, or whose best doping isn't settled.", "The undoped values hang on the gap, and the coefficient above all on the assumption that electrons and holes have the same relaxation time. At 600 K they hold only for a perfect crystal, since a real one's defects can outnumber so few carriers. At 300 K so few carriers cross the gap that they aren't given."]}, "run_times": {"this_property": ["r²SCAN+SOC single point with band energies, 3 runs (36 atoms, 12 k-points): from 90 s (bands at 18 k-points) to 4.8 min (bands at 58 k-points) on 16 vCPUs (Intel Xeon), summing to 10 min.", "r²SCAN+SOC single point with band energies, 2 runs (36 atoms, 12 k-points, bands at 114 k-points): 5.8 to 8.5 min each on 16 vCPUs (Intel Xeon).", "BoltzTraP2, band interpolation and Boltzmann transport, 3 runs (36 atoms, 27 bands): from 7 s (163 irreducible k-points) to 16 s (306 irreducible k-points) on 4 vCPUs (AMD EPYC), summing to 38 s.", "Together these used 6.6 vCPU-hours."]}}